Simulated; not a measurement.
{"formula": "TlSrLaBr6", "space_group": "P-31c", "property": "relaxed structure and formation energy", "method": {"name": "r²SCAN+rVV10", "program": "our DFT code"}, "notes": ["A learned potential took the relaxation's first steps, and DFT finished it. No distortion of lower symmetry was looked for, except any that an order of spins or orbitals brings, so the crystal may be unstable against one.", "The values with spin–orbit coupling rest on a further run, with no atom moved. All the others leave it out. In our tests on six compounds, our DFT code and VASP differed by 0.01 eV per atom on average in the coupling's effect on the formation energy.", "The hull is built from a list of measured and predicted phases of these elements, in the same method. Most of those were relaxed by a learned potential and then loosely by DFT, which in a few left the potential's cell as it was.", "Without spin–orbit coupling, which lowers free atoms of Tl, Pb, Bi and Po, the cohesive energy is too high.", "Our list of phases has no other structure of this formula, so none was compared.", "Without spin–orbit coupling, the gap in r²SCAN+rVV10 of a halide of Tl or Pb is typically about 10% too narrow.", "With spin–orbit coupling a gap in r²SCAN+rVV10 is usually too narrow, so it needn't be nearer the real one than the gap without."], "structure": {"cell": {"a": 7.787, "c": 13.344}, "sites": [["Tl", "2b", 0, 0, 0], ["Sr", "2c", "1/3", "2/3", 0.25], ["La", "2d", "2/3", "1/3", 0.25], ["Br", "12i", 0.0089, 0.3677, 0.6257]], "relaxed_in": "r²SCAN+rVV10", "before_relaxation": {"source": "a calculated one from the Alexandria database", "space_group": "P-31c", "cell": {"a": 7.862, "c": 14.112}, "sites": [["Tl", "2b", 0, 0, 0], ["Sr", "2c", "1/3", "2/3", 0.25], ["La", "2d", "2/3", "1/3", 0.25], ["Br", "12i", 0.011, 0.3685, 0.6319]]}}, "values": {"formation_energy_eV_per_atom": -1.969, "energy_above_hull_meV_per_atom": 88, "cohesive_energy_eV_per_atom": 3.9, "band_gap_eV": 3.75, "gap_is_direct": true, "least_direct_gap_eV": 3.75, "density_g_per_cm3": 4.31, "volume_Å3_per_atom": 38.93, "magnetic_order": "none", "formation_energy_with_spin_orbit_eV_per_atom": -1.946, "band_gap_with_spin_orbit_eV": 3.64, "least_direct_gap_with_spin_orbit_eV": 3.64, "dimensions_of_bonding": 3, "is_polar": false, "nearest_neighbours_Å": {"La–Br": 2.95, "Sr–Br": 3.04, "Tl–Br": 3.29}, "neighbours": {"Tl": "6 Br at 3.29 Å [TlBr₆ octahedron, angles 84 to 96°]", "Sr": "6 Br at 3.04 Å [SrBr₆ octahedron, angles 81 to 94°]", "La": "6 Br at 2.95 Å [LaBr₆ octahedron, angles 84 to 94°]", "Br": "1 La at 2.95 Å, 1 Sr at 3.04 Å and 1 Tl at 3.29 Å"}, "lowest_mixture_of_other_formulas": [{"formula": "TlSr2Br5", "space_group": "P2_1/c", "share_of_atoms": 0.444, "formation_energy_eV_per_atom": -2.073, "structure_is_from": "the Materials Project"}, {"formula": "LaBr3", "space_group": "P6_3/m", "share_of_atoms": 0.333, "formation_energy_eV_per_atom": -2.301, "structure_is_from": "the Materials Project"}, {"formula": "Tl2LaBr5", "space_group": "Pnma", "share_of_atoms": 0.222, "formation_energy_eV_per_atom": -1.655, "structure_is_from": "Alexandria"}], "energy_above_that_mixture_meV_per_atom": 88}, "notes_on_the_results": {"notes": ["Through its 6 Br, Tl shares corners with 6 Sr and 6 La. Through its 6 Br, Sr shares edges with 3 La, and corners with 6 Tl. Through its 6 Br, La shares edges with 3 Sr, and corners with 6 Tl.", "The formation energy is relative to hcp Tl, fcc Sr (ferromagnetic in r²SCAN+rVV10, unlike the real metal; the moments lower that metal by about 8 meV per Sr atom), double hcp La and solid Br₂.", "No moments survive from a start with parallel spins.", "The band gap is direct, at Γ. The conduction bands are as low at M, to within 0.01 eV."], "on_the_method": {"known_error": "On compounds with a large volume per atom in our tests, it missed measured formation enthalpies by 0.06 eV per atom and volumes by 1.7% on average. Its competing phases and elements may have used any of our builds. Put on one zero, their energies agreed within 0.13 meV per atom in nine of ten, but about one magnetic run in fifty ended in another state."}}, "run_times": {"relaxation_and_ground_state": ["The learned potential PET-MAD, first guess at the structure, which DFT may not use (18 atoms): 11 s on 4 vCPUs (AMD EPYC).", "Our DFT code, r²SCAN+rVV10 single point, 2 runs (18 atoms): 18 s (12 k-points) and 28 s (18 k-points, spin-polarised) on 4 vCPUs (Intel Xeon).", "Our DFT code, r²SCAN+rVV10 relaxation, 2 runs (18 atoms): 15 s (75 k-points, 2 steps) and 29 s (18 k-points, 7 steps) on 16 vCPUs (Intel Xeon).", "Our DFT code, r²SCAN+rVV10 single point with band energies, 2 runs (18 atoms, 18 k-points): 15 s (bands at 28 k-points) and 24 s (bands at 31 k-points) on 16 vCPUs (Intel Xeon).", "Our DFT code, r²SCAN+rVV10+SOC single point with band energies, 2 runs (18 atoms, 12 k-points): 30 s (bands at 9 k-points) and 39 s (with a search for the band edges over many further k-points) on 16 vCPUs (Intel Xeon).", "Together these used 44 vCPU-minutes."]}}